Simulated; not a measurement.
{"formula": "Sc2PdCu2", "space_group": "P4/mbm", "property": "orbital make-up of the electronic states", "method": {"name": "r²SCAN, with Löwdin's projections of the states", "program": "our DFT code", "known_error": "In our tests on 61 crystals, our DFT code and VASP agreed within 0.05 eV on a centre and 1 point on a share nine times in ten, but another choice of orbitals often changes a share by 10 to 60% of itself, and typically moves a centre by 0.1 eV, or by 0.3 for an early metal's d and 0.7 for a metal's p."}, "notes": ["Our DFT code projects the states on free atoms' orbitals, made orthogonal by Löwdin's method, and our own script averages over energy, so counts and shares are approximate.", "A shell's centre is the mean energy of the middle 80% of its filled states, over all its element's atoms, and its marks are the means around their 10% and 90% points. Its count includes its share of the bonds, so a formally empty shell has one too.", "Energies are from the Fermi level, and states are counted down to −12 eV, or −17 for Sc 3d. A shell may have gaps between its marks, so its centre is a mean and needn't be a level. Weight in a distant band can pull a mark far out, and the centre too.", "Densities of states are of both spins, and are converged to about 5%, except beside narrow peaks and in dips. Those at the Fermi level are averaged over about 0.1 eV, so beside a steep edge they take in its tail.", "The rest of the states lies in shells that aren't named, such as most elements' outer s, or in no orbital, as between the atoms. Most metals' empty p shells aren't projected on, so their neighbours' counts and shares take in part of that weight.", "The d shell of Sc is wide enough to take in part of the neighbours' states, so its weight in the filled states and at the Fermi level can be too high."], "caution": "The crystal's structure or ground state is in some doubt; see the notes after the results.", "values": {"filled_shells": {"Sc 3d": {"electrons_per_atom": 1.8, "centre_eV": -2.13, "lower_mark_eV": -4.5, "upper_mark_eV": -0.2}, "Pd 4d": {"electrons_per_atom": 9.4, "centre_eV": -2.98, "lower_mark_eV": -4.2, "upper_mark_eV": -1.9}, "Cu 3d": {"electrons_per_atom": 9.7, "centre_eV": -3.62, "lower_mark_eV": -4.3, "upper_mark_eV": -2.6}}, "states_at_the_fermi_level_per_eV_per_atom": 0.76, "mean_states_per_eV_per_atom_in_ranges_from_the_fermi_level": {"−1.5 to 0 eV": 0.53, "−0.3 to 0 eV": 0.72, "0 to 0.3 eV": 0.89, "0 to 1.5 eV": 0.8}, "shares_at_the_fermi_level_percent": {"Sc 3d": 62, "Cu 3d": 4, "Pd 4d": 3, "the rest": 31}, "states_at_the_fermi_level_per_eV_per_atom_of_its_element": {"Sc 3d": 1.17, "Pd 4d": 0.13, "Cu 3d": 0.081}}, "structure": {"cell": {"a": 6.899, "c": 3.473}, "sites": [["Sc", "4g", 0.1782, 0.6782, 0], ["Pd", "2b", 0, 0, 0.5], ["Cu", "4h", 0.3773, 0.8773, 0.5]], "relaxed_in": "r²SCAN", "starting_structure": "a calculated one from the Alexandria database"}, "ground_state": {"method": "r²SCAN", "program": "our DFT code", "energy_above_hull_meV_per_atom": 97, "magnetic_order": "none"}, "notes_on_the_results": {"notes": ["Within 1.5 eV of the Fermi level the density of states, per eV and atom and averaged over about 0.1 eV, is highest (0.96) at +0.20 eV. Within 1.5 eV of the Fermi level it is lowest (0.41) at −1.40 eV.", "The remaining notes are on the crystal's structure and ground state.", "Another structure of this formula, one from Alexandria in space group I4/mmm, lies 86 meV per atom below the crystal."]}, "run_times": {"this_property": ["Our DFT code, r²SCAN single point with density of states (10 atoms, 250 k-points, 1,900-point k-mesh for the density of states): 37 s on 16 vCPUs (Intel Xeon)."]}}